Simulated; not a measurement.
{"formula": "CsRu(AsO4)2", "space_group": "P-3", "property": "effective masses", "method": {"name": "r²SCAN without spin–orbit coupling or phonons, as the bare bands' conductivity masses, averaged over each edge's carriers at 300 K", "program": "The DFT code and BoltzTraP2 26.3.1"}, "notes": ["A carrier's mass is the harmonic mean over directions.", "The distance to the next band is the least at one k-point, among the states within 0.1 eV of the edge.", "The masses are averaged over magnetic domains.", "The moments are held in their order, which a real crystal may have lost at 300 K. Another order, even of nearly the same energy, can halve or double a heavy mass.", "Values are capped at 50 mₑ. A heavier mass is only rough, and the interpolation's noise can make it far too light.", "The remaining notes are on the crystal's structure and ground state.", "r²SCAN can choose the wrong magnetic order, or give one to a crystal that really has none."], "caution": "Some of these results are doubtful; see the notes after them.", "structure": {"cell": {"a": 4.966, "c": 9.383}, "sites": [["Cs", "1a", 0, 0, 0], ["Ru", "1b", 0, 0, 0.5], ["As", "2d", "1/3", "2/3", 0.315], ["O", "2d", "1/3", "2/3", 0.1411], ["O", "6g", 0.0261, 0.3285, 0.3794]], "relaxed_in": "r²SCAN", "starting_structure": "a calculated one from the Alexandria database"}, "values": {"electron_mass_mₑ": 5.1, "electron_masses_by_direction_mₑ": {"in the ab plane": 3.4, "along c": "over 50"}, "electron_density_of_states_mass_mₑ": 11, "effective_density_of_conduction_states_at_300_K_per_cm3": 8.8e+20, "distance_to_the_next_conduction_band_of_its_spin_eV": 0.11, "hole_mass_mₑ": 7.4, "hole_masses_by_direction_mₑ": {"in the ab plane": 5.0, "along c": "over 50"}, "hole_density_of_states_mass_mₑ": 7.2, "effective_density_of_valence_states_at_300_K_per_cm3": 4.8e+20, "distance_to_the_next_valence_band_of_its_spin_eV": 0.22}, "ground_state": {"method": "r²SCAN", "program": "dft", "energy_above_hull_meV_per_atom": 23, "magnetic_order": "antiferromagnetic"}, "notes_on_the_results": {"notes": ["Electrons: 3.43 mₑ in the ab plane and 520 along c, with a harmonic mean of 5.13. Their density-of-states mass, with all bands and valleys, is 10.7 mₑ. At the edge's own wavevector, the next band of its spin lies 0.26 eV higher. Among the states within 0.1 eV of the edge, that vertical distance falls to about 0.11 eV.", "Holes: 5.03 mₑ in the ab plane and 130 along c, with a harmonic mean of 7.41. Their density-of-states mass, with all bands and valleys, is 7.20 mₑ. At the edge's own wavevector, the next band of its spin lies 0.29 eV lower. Among the states within 0.1 eV of the edge, that vertical distance falls to about 0.22 eV.", "The gap of these bands, 1.09 eV, is well under HSE06's, 2.32, so their edges may be other states than the real ones, or have other shapes.", "The magnetic cell is twice as large as the crystal's primitive cell. That folds the bands, so the next band can be the same one, brought from another wavevector.", "The remaining notes are on the crystal's structure and ground state.", "A non-collinear magnetic order, of which none was calculated, is likely to be lower.", "Without a U, the gap in r²SCAN of a compound with moments on an open d shell can be several times too narrow.", "The ground state leaves out spin–orbit coupling, which is strong on Ru, and can change or remove the moments, and with them the order and any gap."], "on_the_method": {"known_error": "We have no test on magnets or on bands as narrow as its electrons' and holes', whose masses depend strongly on the functional, and whose real carriers often hop as small polarons."}}, "run_times": {"this_property": ["r²SCAN single point with band energies, 5 runs (24 atoms, 128 k-points, spin-polarised): from 26 s (bands at 82 k-points) to 2.1 min (bands at 299 k-points) on 16 vCPUs, summing to 6.2 min.", "BoltzTraP2, band interpolation and Boltzmann transport (24 atoms, 12 bands, 355 irreducible k-points): 8 s on 4 vCPUs (Intel Xeon).", "Together these used 1.7 vCPU-hours."]}}